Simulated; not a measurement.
{"formula": "Li2CuSn2", "space_group": "I4_1/amd", "property": "plasma frequency and Fermi velocity", "method": {"name": "r²SCAN", "program": "The DFT code and BoltzTraP2 26.3.1", "known_error": "In our tests on 28 metals, its plasma frequencies missed the measured ones by 13% in the median and were mostly too high, most of all in the magnets Fe and FeSn, at 1.7 and 2.6 times the measured."}, "notes": ["BoltzTraP2 interpolated the bands from 684 irreducible k-points. The sums over the Fermi surface are at 300 K, without spin–orbit coupling. The plasma frequency is Drude's, unscreened. All electrons are taken to have one mean free path λ, which isn't calculated. Correlations that make electrons heavier are left out."], "values": {"plasma_frequency_eV": 5.06, "rms_fermi_velocity_1e5_m_per_s": 8.48, "resistivity_times_mean_free_path_1e-16_ohm_m2": 17.1, "lowest_plasma_frequency_eV": 4.65, "highest_plasma_frequency_eV": 5.25, "resistivity_times_mean_free_path_along_best_axis_1e-16_ohm_m2": 15.9, "resistivity_times_mean_free_path_along_worst_axis_1e-16_ohm_m2": 20.2}, "structure": {"origin_choice": 2, "cell": {"a": 4.422, "c": 19.245}, "sites": [["Li", "8e", 0, 0.25, 0.0487], ["Cu", "4a", 0, 0.75, 0.125], ["Sn", "8e", 0, 0.25, 0.1984]], "relaxed_in": "r²SCAN", "starting_structure": "a calculated one from the Materials Project"}, "ground_state": {"method": "r²SCAN", "program": "dft", "energy_above_hull_meV_per_atom": 0, "magnetic_order": "none"}, "notes_on_the_results": {"notes": ["The plasma frequency is 5.25 eV in the ab plane and 4.65 along c, with a root mean square of 5.06. On their own k-mesh, these sums have 0.26 states per eV and atom at the Fermi level.", "The resistivity times λ is 15.9 × 10⁻¹⁶ Ω m² in the ab plane and 20.2 along c, with a harmonic mean of 17.1."]}, "run_times": {"this_property": ["r²SCAN single point with band energies (10 atoms, 243 k-points, bands at 60 k-points): 14 s on 4 vCPUs (AMD EPYC).", "r²SCAN single point with band energies, 6 runs (10 atoms, 243 k-points): from 5 s (bands at 108 k-points) to 15 s (bands at 684 k-points) on 16 vCPUs (AMD EPYC), summing to 65 s.", "BoltzTraP2, band interpolation and Boltzmann transport, 4 runs (10 atoms): from 10 s (4 bands, 60 irreducible k-points) to 11 s (5 bands, 684 irreducible k-points) on 4 vCPUs (Intel Xeon), summing to 42 s.", "Together these used 21 vCPU-minutes."]}}